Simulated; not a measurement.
{"formula": "TbY3V4O16", "space_group": "C222", "property": "band gap", "method": {"name": "HSE06, without phonons or spin–orbit coupling", "program": "our DFT code"}, "notes": ["Whether the gap is direct is left open, since the calculated cell is nearly 2 copies of a smaller one, whose bands it folds together.", "Real 4f levels can lie within the gap, and absorb light below it.", "The remaining notes are on the crystal's structure and ground state.", "Tb is calculated as trivalent, with its 4f electrons held in the core, so their moment and levels are left out. Its PAW file is pslibrary's, regenerated with an added f projector that was set by agreement with VASP."], "values": {"band_gap_eV": 4.49, "gap_type": null, "least_direct_gap_eV": null}, "structure": {"cell": {"a": 6.286, "b": 10.092, "c": 10.092}, "sites": [["Tb", "2a", 0, 0, 0], ["Y", "2c", 0.5, 0, 0.5], ["Y", "4k", 0.25, 0.25, 0.2503], ["V", "2b", 0, 0.5, 0], ["V", "2d", 0, 0, 0.5], ["V", "4k", 0.25, 0.25, 0.7492], ["O", "8l", 0.0762, 0.1584, 0.8412], ["O", "8l", 0.0763, 0.3421, 0.6575], ["O", "8l", 0.1735, 0.092, 0.408], ["O", "8l", 0.1734, 0.408, 0.092]], "relaxed_in": "r²SCAN", "starting_structure": "a guess, made by putting other elements into another crystal's structure, and relaxing or resizing it with learned potentials"}, "ground_state": {"method": "r²SCAN", "program": "our DFT code", "energy_above_hull_meV_per_atom": 0, "band_gap_eV": 3.34, "magnetic_order_without_4f_moments": "none"}, "notes_on_the_results": {"notes": ["The remaining notes are on the crystal's structure and ground state.", "Tb's filled 4f level can really lie above the anions' bands, and narrow the gap greatly. Tb₂O₃'s measured optical gap is 3.8 eV (quoted by Gillen et al., arXiv:1208.0503), while in our test HSE06 gave 5.1 with Tb's 4f shell frozen."], "on_the_method": {"known_error": "In our tests on 35 oxides of early transition metals to which it gave over 4 eV, HSE06's gap was always wider than the measured one, mostly an edge of absorption, by 1.0 eV on average."}}, "run_times": {"this_property": ["Our DFT code, HSE06 single point with band energies (24 atoms, 18 k-points, bands at 4 k-points): 2.0 min on 16 vCPUs (Intel Xeon)."]}}